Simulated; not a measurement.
{"formula": "La2Au", "space_group": "Pnma", "property": "surface energy and work function", "of": {"face": "(1 0 1)", "terminations": ["La, with La at 0.68 Å beneath it as cut", "Au, with La at 0.44 Å beneath it as cut"]}, "method": {"name": "r²SCAN on a slab", "program": "dft", "known_error": "In our r²SCAN tests, work functions were 0.2 eV too low on average and up to 0.7 (37 faces of 16 crystals), and five elements' mean surface energies within 21% of measurement; compounds' are untested."}, "notes": ["The surface stress is rough: in our test on one face of a metal, it went from 0.8 to 1.9 N/m with the mesh and the thickness.", "The cut breaks 16.0 La–Au (3.05 to 3.93 Å) and 14.4 La–La (3.60 to 4.02 Å) bonds per nm², for the two new faces together.", "The slab's two sides differ, so its energy and stress are their means, and any pair of numbers is in the order of the terminations.", "The slab is bare and stoichiometric. A learned potential (PET-OMat) chose its cut and starting positions, from which r²SCAN relaxed it, with its middle held. A reconstruction may have been missed, and no other thickness was tried.", "The values leave out spin–orbit coupling."], "caution": "Some of these results are doubtful; see the notes after them.", "structure": {"cell": {"a": 7.466, "b": 5.173, "c": 9.511}, "sites": [["La", "4c", 0.0004, 0.25, 0.1723], ["La", "4c", 0.1499, 0.25, 0.5922], ["Au", "4c", 0.2416, 0.25, 0.9084]], "relaxed_in": "r²SCAN", "starting_structure": "a calculated one from the Materials Project", "slab": {"atoms": 24, "thickness_A": 11.7, "surface_cell": {"a": 5.17, "b": 12.09, "gamma": 90.0}}}, "values": {"mean_surface_energy_J_per_m2": 0.92, "work_function_eV": [2.74, 2.85], "mean_tensile_surface_stress_averaged_over_directions_N_per_m": 1.2, "outer_atoms_move_out_from_slab_middle_A": [{"La": -0.03}, {"Au": -0.65}]}, "ground_state": {"method": "r²SCAN", "program": "dft", "energy_above_hull_meV_per_atom": 0, "magnetic_order": "none"}, "notes_on_the_results": {"notes": ["Relaxing moves Au atoms by up to 1.0 Å, so the values are of a face that has rearranged, and may no longer end as it was cut.", "Another cut of this face gives 0.96 J/m², as the mean of its two sides.", "Another cut of this face gives 0.97 J/m²."]}, "run_times": {"this_property": ["The learned potential PET-OMat, first guess at the structure, which DFT may not use (12 atoms): 8 s on 4 vCPUs (Intel Xeon).", "The learned potential PET-OMat, screening and relaxations of candidate slabs, 4 runs (at most 112 atoms): from 32 s (1 face) to 3.4 min (13 faces) on 16 vCPUs, summing to 6.3 min.", "r²SCAN relaxation in a fixed cell, 6 runs (cell with vacuum): from 57 s (24 atoms, 21 k-points, 7 steps) to 5.4 min (48 atoms, 12 k-points, 6 steps) on 16 vCPUs (AMD EPYC), summing to 13 min.", "r²SCAN single point, 11 runs: from 24 s (12 atoms, 594 k-points) to 4.3 min (48 atoms, 30 k-points, cell with vacuum) on 16 vCPUs (AMD EPYC), summing to 17 min.", "Together these used 9.6 vCPU-hours.", "These runs were for 6 cuts of its faces together."]}}